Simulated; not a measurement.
{"formula": "Gd3Fe4CmO12", "space_group": "Pm", "property": "band gap", "method": {"name": "HSE06, without phonons or spin–orbit coupling, but for the values that name the coupling", "program": "dft", "known_error": "We have no test on such magnets, and in our tests on four magnetic dioxides of actinides HSE06 missed the measured gap by 0.3 eV on average."}, "notes": ["Excitations within a partly filled d shell can absorb light far below this gap.", "That is with the moments along c, and is only an estimate, since a magnet's band edges may be other states in the two methods.", "Coordinates of k are in the reciprocal axes of the conventional cell.", "The remaining notes are on the crystal's structure and ground state.", "Nearly all the compounds of Cm from which the hull is built are copies of like elements' compounds, so a missing competing phase is likelier than usual.", "r²SCAN+U can choose the wrong magnetic order, or give one to a crystal that really has none."], "caution": "The crystal's structure or ground state is in some doubt; see the notes after the results.", "structure": {"cell": {"a": 5.366, "b": 7.704, "c": 5.622, "beta": 89.95}, "sites": [["Gd", "1a", 0, 0, 0], ["Gd", "1a", 0.4674, 0, 0.5018], ["Gd", "1b", 0.5, 0.5, 0.6269], ["Fe", "2c", 0.4835, 0.2486, 0.064], ["Fe", "2c", 0.9832, 0.249, 0.5634], ["Cm", "1b", 0.9675, 0.5, 0.1238], ["O", "1a", 0.5879, 0, 0.0999], ["O", "1a", 0.8801, 0, 0.5979], ["O", "1b", 0.0867, 0.5, 0.5356], ["O", "1b", 0.3877, 0.5, 0.03], ["O", "2c", 0.1811, 0.1951, 0.2635], ["O", "2c", 0.2845, 0.1953, 0.7646], ["O", "2c", 0.679, 0.3023, 0.3667], ["O", "2c", 0.7835, 0.3003, 0.8622]], "relaxed_in": "r²SCAN+U (U = 2.5 eV on Fe)", "starting_structure": "a guess, made by putting other elements into another crystal's structure, with its cell estimated from like compounds, by learned potentials and a fit to DFT's volumes"}, "values": {"band_gap_eV": 3.64, "gap_type": "direct", "valence_top_at": "zone-boundary point k = (0.5, 0.5, 0)", "conduction_bottom_at": "zone-boundary point k = (0.5, 0.5, 0)", "least_direct_gap_eV": 3.64, "band_gap_with_spin_orbit_eV": 3.16, "sizes_of_the_largest_moments_within_atomic_spheres_μB": {"Gd": 6.87, "Cm": 6.4, "Fe": 3.98}}, "ground_state": {"method": "r²SCAN+U", "program": "dft", "energy_above_hull_meV_per_atom": 1, "band_gap_eV": 2.56, "band_gap_with_spin_orbit_eV": 2.08, "magnetic_order": "ferrimagnetic", "kind_of_order_is_decided_in_this_method": false}, "notes_on_the_results": {"notes": ["Both edges belong to the spin of the negative moments.", "The gap with spin–orbit coupling is HSE06's, less the 0.48 eV that the coupling takes from the gap in r²SCAN+U on this structure.", "The remaining notes are on the crystal's structure and ground state.", "The magnetic order is undecided, since the lowest states are too close to rank with confidence."]}, "run_times": {"this_property": ["HSE06 single point with band energies (20 atoms, 32 k-points, bands at 1 k-point, spin-polarised): 8.3 min on 16 vCPUs (Intel Xeon)."]}}